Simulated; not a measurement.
{"formula": "Ca4Al6WO16", "space_group": "I-43m", "property": "relaxed structure and ground state", "method": {"name": "HSEsol", "program": "dft", "in_general": "The crystal is relaxed with density functional theory in a plane-wave PAW code, using HSEsol, a hybrid of PBEsol with a quarter of exact exchange at short range, with spin. DFT starts from a learned potential's guess (PET-MAD or PET-OMat) where that lies near the starting structure, and from the starting structure too where the guess goes far. A few collinear magnetic orders are tried wherever a moment survives, and the relaxation keeps the starting symmetry unless such an order lowers it. All this is at 0 K, for perfectly ordered crystals, without zero-point energy, spin–orbit coupling, a Hubbard U or long-range dispersion forces. Here r²SCAN relaxes each crystal first and searches its magnetic orders. HSEsol then relaxes it again on a coarser k-mesh, and its energy is corrected to the usual mesh by the change that r²SCAN shows between the two. In HSE06, where we tested it, that leaves an error of about 2 meV per atom in an insulator, and up to 20 in a metal. Where both functionals give a crystal no moments and a gap of over 0.15 eV, and r²SCAN shows that the coarser mesh displaces its structure, that is corrected in the same way.", "caveats": ["HSEsol keeps HSE06's screening length, which HSE06's authors chose partly by its agreement with 13 solids' measured band gaps, and this crystal may have been among them."]}, "values": {"volume_Å3_per_atom": 14.98, "density_g_per_cm3": 3.13, "formation_energy_eV_per_atom": -3.073, "band_gap_eV": 5.53, "least_direct_gap_eV": 5.53, "magnetic_order": "none"}, "structure": {"cell": {"a": 9.317}, "sites": [["Ca", "8c", 0.2486, 0.2486, 0.2486], ["Al", "12d", 0.25, 0.5, 0], ["W", "2a", 0, 0, 0], ["O", "8c", 0.1091, 0.1091, 0.1091], ["O", "24g", 0.1545, 0.1545, 0.5426]], "relaxed_in": "HSEsol", "starting_structure": "a calculated one from the Materials Project", "before_relaxation": {"space_group": "I-43m", "cell": {"a": 9.46}, "sites": [["Ca", "8c", 0.249, 0.249, 0.249], ["Al", "12d", 0.25, 0.5, 0], ["W", "2a", 0, 0, 0], ["O", "8c", 0.1104, 0.1104, 0.1104], ["O", "24g", 0.1534, 0.1534, 0.5437]]}}, "notes_on_the_results": {"notes": ["Relaxed Ca₄Al₆WO₁₆: space group I-43m, 27 atoms in the primitive cell, 14.98 Å³ per atom, 3.13 g/cm³", "Neighbours: Ca has 7 O (1 at 2.25, 3 at 2.31 and 3 at 3.01 Å). Al has 4 O at 1.74 Å [AlO₄ tetrahedron, angles 105 to 118°]. W has 4 O at 1.76 Å [WO₄ tetrahedron]. O1 has 1 W at 1.76 Å and 1 Ca at 2.25 Å. O2 has 2 Al at 1.74 Å (143° apart) and 2 Ca at 2.31 and 3.01 Å. The shortest Al–Al distance is 3.29 Å and Ca–Al 3.29 Å.", "Formation energy: −3.073 eV per atom, from fcc Ca (space group Fm-3m), fcc Al (space group Fm-3m), bcc W (space group Im-3m) and O₂ molecules.", "Magnetism: no moments.", "r²SCAN had relaxed the crystal to 15.20 Å³ per atom.", "Band gap (HSEsol): 5.53 eV, direct, at Γ. On this structure r²SCAN's gap is 4.55 eV, and direct."]}, "run_times": {"this_calculation": ["The learned potential PET-MAD, first guess at the structure, which DFT may not use (27 atoms): 17 s on 4 vCPUs (AMD EPYC).", "r²SCAN single point, 4 runs (27 atoms): from 7 s (2×2×2 k-mesh) to 25 s (3×3×3 k-mesh, spin-polarised) on 4 vCPUs (AMD EPYC), summing to 71 s.", "r²SCAN relaxation (27 atoms, 3×3×3 k-mesh, 5 steps): 23 s on 4 vCPUs (AMD EPYC).", "HSEsol relaxation (27 atoms, 2×2×2 k-mesh, 4 steps): 46 s on 16 vCPUs (AMD EPYC).", "r²SCAN single point with band energies (27 atoms, 3×3×3 k-mesh, bands at 22 k-points): 13 s on 16 vCPUs (Intel Xeon).", "r²SCAN single point with band energies (27 atoms, 3×3×3 k-mesh, bands at 2 k-points): 13 s on 4 vCPUs (AMD EPYC).", "HSEsol single point (27 atoms, 3×3×3 k-mesh): 39 s on 16 vCPUs (Intel Xeon).", "Together these used 34 vCPU-minutes."]}}